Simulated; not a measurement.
{"formula": "La3PdAu2Hg2In", "space_group": "Amm2", "property": "Mössbauer parameters", "of": {"nucleus": "197Au"}, "method": {"name": "r²SCAN", "program": "dft", "known_error": "Those of linear gold(I) were 11 to 38% too small, and those of square-planar gold(III) up to 1.9 mm/s off, most of all where the measured one is near zero."}, "notes": ["Spin–orbit coupling is left out, which can move the gradients at and beside Au, Hg and In. In our tests it moved some heavy elements' by next to nothing, and Bi's in Bi₂Se₃ by over half.", "The line was fitted to shifts from −1.47 to +2.45 mm/s, so one outside that range may be further off."], "structure": {"cell": {"a": 4.054, "b": 13.962, "c": 7.892}, "sites": [["La", "2a", 0, 0, 0], ["La", "4d", 0, 0.205, 0.4074], ["Pd", "2a", 0, 0, 0.5953], ["Au", "4e", 0.5, 0.1615, 0.1124], ["Hg", "4e", 0.5, 0.1282, 0.7306], ["In", "2b", 0.5, 0, 0.3618]], "relaxed_in": "r²SCAN", "starting_structure": "a calculated one from the Open Quantum Materials Database"}, "values": {"sites": {"Au": {"isomer_shift_mm_per_s": null, "quadrupole_splitting_mm_per_s": 3.19, "Vzz_1e21_V_per_m2": 29.4, "asymmetry": 0.36, "Vzz_axis": "along a"}}}, "ground_state": {"method": "r²SCAN", "program": "dft", "energy_above_hull_meV_per_atom": 0, "magnetic_order": "none"}, "notes_on_the_results": {"notes": ["The parameters are for atoms at rest. Velocities are for the γ ray of 77.3 keV. The splitting has the sign of eQVzz, for the ground level's tabulated quadrupole moment Q of +547 mb (Stone, IAEA, INDC(NDS)-0833, 2021).", "At Au the isomer shift comes out as +6.56 mm/s.", "By Löwdin's projections in the DFT code, Au's d orbitals hold 9.58 electrons, and dxy + dx²−y² − (dxz + dyz)/2 − dz² is +0.01, with z along the axis of Vzz. These counts move charge from anions to cations, so they compare only between sites with like neighbours, and to about 0.03 electron. A positive imbalance makes Vzz more positive, but uneven p orbitals, which aren't counted, often outweigh it.", "The isomer shift is against a source in Pt, from the density at the nucleus by a straight line that is fitted to the measured shifts of 12 sites. It misses those by nearly a fifth of their range, so the shift isn't given as a value."]}, "run_times": {"this_property": ["r²SCAN single point with electric field gradients (9 atoms, 1,836 k-points): 76 s on 16 vCPUs (Intel Xeon).", "r²SCAN single point with electric field gradients on a coarser k-mesh as a check (9 atoms, 864 k-points): 2.5 min on 4 vCPUs (Intel Xeon).", "r²SCAN single point (9 atoms, 400 k-points): 38 s on 4 vCPUs (AMD EPYC).", "Together these used 33 vCPU-minutes."]}}